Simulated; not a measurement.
{"formula": "HI3O8", "space_group": "P2_1/c", "property": "refractive index and optical absorption", "method": {"name": "r²SCAN+rVV10 by independent particles, moved to HSE06's gap, without excitons, local fields, phonons or spin–orbit coupling", "program": "dft", "known_error": "In our tests on 54 crystals with direct gaps over 1.2 eV, it missed the refractive index measured below the gap by 3% on average, while Abbe numbers were about a quarter too high, and absorption near the edge was often only half the measured."}, "notes": ["Local fields would lower the index and the absorption most for light polarised perpendicular to its chains. If p, d or f levels of I form a band edge, spin–orbit coupling mixes them, which can shrink the spread between polarisations.", "The onsets share the error of HSE06's gap. In our tests on 150 semiconductors to which it gave 1 to 4 eV, HSE06 missed the measured gap by 0.3 eV on average, and was up to about 1 eV too narrow in ionic ones.", "The remaining notes are on the crystal's structure and ground state.", "The gap in r²SCAN+rVV10 is typically 20 to 30% too narrow, by our tests."], "caution": "Some of these results are doubtful; see the notes after them.", "structure": {"cell": {"a": 7.508, "b": 7.574, "c": 13.482, "beta": 123.33}, "sites": [["H", "4e", 0.2206, 0.0474, 0.1331], ["I", "4e", 0.1446, 0.7223, 0.9064], ["I", "4e", 0.2378, 0.2302, 0.8983], ["I", "4e", 0.4389, 0.0519, 0.6902], ["O", "4e", 0.0402, 0.5689, 0.4139], ["O", "4e", 0.0567, 0.7465, 0.7394], ["O", "4e", 0.166, 0.1742, 0.4949], ["O", "4e", 0.2488, 0.1155, 0.7267], ["O", "4e", 0.3078, 0.0592, 0.365], ["O", "4e", 0.3202, 0.6591, 0.1231], ["O", "4e", 0.3724, 0.0476, 0.1564], ["O", "4e", 0.4031, 0.6968, 0.4458]], "relaxed_in": "r²SCAN+rVV10", "starting_structure": "a measured one from the Crystallography Open Database"}, "values": {"refractive_index_at_long_wavelengths": 2.17, "electronic_permittivity": 4.71, "refractive_index_at_589_nm": 2.25, "refractive_index_at_589_nm_by_polarisation": {"along b": 2.11, "at 17° from a": 2.24, "at 50° from c": 2.39}, "birefringence_at_long_wavelengths": 0.244, "birefringence_at_589_nm": 0.285, "abbe_number": 20, "onset_of_direct_absorption_at_1_per_μm_eV": 3.8, "onset_above_band_gap_eV": 0.07, "onset_of_direct_absorption_at_10_per_μm_eV": 4.44, "direct_absorption_at_589_nm_per_μm": 0, "efficiency_of_an_ideal_solar_cell_0.5_μm_thick_by_direct_absorption_percent": 0.3}, "ground_state": {"method": "r²SCAN+rVV10", "program": "dft", "energy_above_hull_meV_per_atom": 0, "magnetic_order": "none"}, "notes_on_the_results": {"notes": ["Every transition is moved up by 0.86 eV, which makes the least direct gap 3.76 eV, as in HSE06. The band gap in HSE06 is 3.72 eV, and without phonons nothing is absorbed between the two.", "The transition across r²SCAN+rVV10's least direct gap, at Γ, is allowed: its Kane energy 2|p|²/m is 1.07 eV, as a mean over polarisations. That is summed over the 2 transitions within about 0.03 eV of the lowest.", "Some polarisation reaches 1 per μm at 3.76 eV, and at 4.21 eV all of them do, a spread of 0.45 eV. The first polarisation lies at 47° from a and the last at 27° from c, 76° apart.", "Up to 11 eV, the mean ε₂, smoothed by 0.1 eV, has a peak of 7.1 at 5.9 eV.", "Spin–orbit coupling, which is left out, narrows the least direct gap by 0.06 eV, and may move the onsets by as much."]}, "run_times": {"this_property": ["HSE06 single point with band energies (48 atoms, 18 k-points, bands at 7 k-points): 25 s on 32 vCPUs (AMD EPYC).", "r²SCAN+rVV10 single point with independent-particle optics (48 atoms, 24 k-points, 12-point k-mesh for the optics, 339 bands, k·p interpolation between the k-points): 65 s on 16 vCPUs (AMD EPYC).", "r²SCAN+rVV10 single point with independent-particle optics (48 atoms, 24 k-points, 1 k-point for the optics, 74 empty bands): 35 s on 16 vCPUs (AMD EPYC).", "Together these used 40 vCPU-minutes."]}}